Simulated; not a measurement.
{"formula": "Ca3ZrSi2O9", "space_group": "P2_1/c", "property": "point defect", "of": {"defect": "P on Si's site", "site": ["Si", "4e", 0.4017, 0.1352, 0.809]}, "method": {"name": "HSE06 supercell at one k-point, with the atoms held where r²SCAN left them after a search in PBEsol, and corrected for its size", "program": "VASP 6.6.1, with our DFT code for the band gap and the permittivities, and pydefect 0.10.1 for the correction"}, "notes": ["Only the nearest neighbours are listed, so longer bonds may be left out.", "The remaining notes are on the crystal's structure and ground state.", "The gap in r²SCAN is typically 20 to 30% too narrow, by our tests."], "caution": "Some of these results are doubtful; see the notes after them.", "structure": {"cell": {"a": 7.374, "b": 10.181, "c": 10.425, "beta": 91.09}, "sites": [["Ca", "4e", 0.1183, 0.1721, 0.0883], ["Ca", "4e", 0.3646, 0.0788, 0.3871], ["Ca", "4e", 0.3732, 0.6955, 0.4003], ["Zr", "4e", 0.1228, 0.5643, 0.1149], ["Si", "4e", 0.1674, 0.6234, 0.6833], ["Si", "4e", 0.4017, 0.1352, 0.809], ["O", "4e", 0.0856, 0.0047, 0.2532], ["O", "4e", 0.095, 0.111, 0.511], ["O", "4e", 0.1063, 0.7363, 0.2436], ["O", "4e", 0.1418, 0.6191, 0.5308], ["O", "4e", 0.3061, 0.5002, 0.2631], ["O", "4e", 0.3425, 0.6083, 0.0154], ["O", "4e", 0.3557, 0.235, 0.2246], ["O", "4e", 0.3792, 0.1679, 0.9585], ["O", "4e", 0.3834, 0.6063, 0.7265]], "relaxed_in": "r²SCAN", "starting_structure": "a measured one from the Crystallography Open Database"}, "values": {"host_band_gap_eV": 6.33, "stable_charges": [1, -1], "further_charges_may_be_stable": true, "transition_levels": [{"charges": "+1/-1", "above_valence_band_eV": 5.0, "below_conduction_band_eV": 1.33}]}, "ground_state": {"method": "r²SCAN", "program": "our DFT code", "energy_above_hull_meV_per_atom": 0, "magnetic_order": "none"}, "notes_on_the_results": {"notes": ["Charges from +1 to −3 were calculated, in a supercell of 120 atoms whose images lie 12.6 Å apart. There, at one mean-value k-point, away from Γ, VASP relaxed 21 defect structures with PBEsol, and then, with r²SCAN, the best at each charge that the defect held. A relaxation stops, often at its first step in the second functional, once it is predicted to gain under 4 meV more in the first or 8 meV in the second, and that gain is counted. One that runs out of steps may have up to 50 meV left. The size correction (after Kumagai and Oba) uses a static permittivity of 10.1 to 12.6 by axis. Of two sites it is on the one that is lowest at a charge of +1, by 0.12 eV in PBEsol. Its other charges were started only there, and on another site its levels may differ.", "VASP then ran HSE06 on four of the defect's structures and on the perfect cell, with the atoms held. Those are the states that were stable in r²SCAN or might become so, and the hybrid hasn't tested any other charge. The valence-band top is the perfect cell's highest level, moved by r²SCAN's step from its k-point to the true top, and the gap of 6.3 eV is HSE06's by our DFT code.", "A charge of −2 isn't counted, since in r²SCAN the last carrier at −2 lies on the host, and is repelled by the defect.", "As the Fermi level rises through the gap, the defect's charge seems to go from +1 to −1, then −2. (+1/−1) lies 5.00 eV above the valence-band top and 1.33 eV below the conduction-band bottom. It takes more than one electron at once (negative U), and there the charge 0 lies 0.61 eV higher. (−1/−2) isn't settled, and came out 6.08 eV above the valence-band top and 0.25 eV below the conduction-band bottom.", "Counting from the valence-band top, the study from r²SCAN's energies, in the same gap, has (+1/0) at 4.90 eV; (0/−1) at 4.93 eV; (−1/−2) at 6.03 eV. That study's energy at a charge of 0 isn't plain r²SCAN's, whose self-interaction tends to spread a carrier. The trapped electron's energy is taken from its orbital, as calculated in the same structure without that carrier. Not all of that study's levels are settled.", "At a charge of +1, it has 4 O at 1.52 to 1.58 Å, where Si had 4 O at 1.61 to 1.66 Å. At a charge of −1, it has 3 O at 1.58 to 1.62 Å, where Si had 4 O at 1.61 to 1.66 Å (of which 1 O is now 2.96 Å away), and lies 1.1 Å off the site. At a charge of −2, with one unpaired electron and 84% of the atoms' spin on one Zr, it has 3 O at 1.62 Å, where Si had 4 O at 1.61 to 1.66 Å (of which 1 O is now 2.96 Å away), and lies 1.0 Å off the site.", "With self-interaction taken out, the study in r²SCAN traps an electron 1.44 eV from the conduction-band bottom, at a charge of 0. Methods can differ by half an eV or more on such a carrier, even on one structure.", "That near the conduction-band bottom, and at so high a charge, (−1/−2) may not lie in the gap at all, given the error of the correction for the cell's size.", "HSE06 often makes so wide a gap too narrow, by a few tenths of an eV or, in the widest, by over 2 eV, so levels may lie further from one edge or both than is given, and one just inside the true gap may be missed."], "on_the_method": {"known_error": "Twenty donors' levels were 0.13 eV from measured ones on average, but the eight deeper than 0.1 eV were 0.3 off and the worst 1.2."}}, "run_times": {"this_property": ["Our DFT code, r²SCAN single point (60 atoms, 12 k-points): 11 s on 16 vCPUs (AMD EPYC).", "Our DFT code, HSE06 single point with band energies (60 atoms, 12 k-points, bands at 4 k-points): 5.7 min on 32 vCPUs (AMD EPYC).", "Our DFT code, r²SCAN single point with band energies (60 atoms, 36 k-points, bands at 4 k-points): 20 s on 16 vCPUs (AMD EPYC).", "Our DFT code, r²SCAN DFPT Γ-point phonons, permittivity and Born charges with their ground state (60 atoms, 12 k-points, further k-points of its own for the field's response): 5.7 min on 16 vCPUs (AMD EPYC).", "pydefect, finite-size charge corrections, 31 runs: 2 to 5 s each on 4 vCPUs, summing to 96 s.", "Its runs, timed or not, include those on the perfect crystal, and the semilocal search for the defect's structures."]}}